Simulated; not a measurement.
{"material": "amorphous Si₇₉Zr₁₆Al₅ oxynitride with 46% N", "nominal_atomic_percent": {"Al": 1.92, "N": 28.35, "O": 33.28, "Si": 30.32, "Zr": 6.14}, "how_its_cells_were_made": "The learned potential PET-MAD-S 1.6 cooled 6 melts of about 99 atoms (starting temperature 3900 to 4200 K) at 85 to 92 K/ps, with its pressure corrected to DFT's, to 45% of their starting temperature, and then to 300 K in a few ps. VASP, in r²SCAN+rVV10 without spin, then relaxed each glass's atoms and volume at 0 K. Springs kept the hot anions from pairing. So fast a quench leaves more disorder than a real glass has, and the composition may really crystallise or unmix.", "cells": 6, "density": {"method": "The volume that VASP's r²SCAN+rVV10 gave after the learned potential's quench.", "known_error": "It was 4% from the measured density (root mean square) in 45 oxide glasses and dense films.", "g_per_cm3": 3.22}, "thermal_conductivity": {"method": "Calculated by the harmonic theory of Allen and Feldman, in r²SCAN+rVV10 without spin, by our plane-wave PAW DFT code. That relaxed each cell's atoms again at its volume, to 0.003 eV/Å, and found its force constants by perturbation theory, at 500 eV and Γ. They were interpolated to 4×4×4 wavevectors, with the long-ranged forces of the Born charges. A mode's diffusivity sums its couplings to the others by the heat flux, and we gave that sum's delta function a Gaussian's standard deviation of 1.6 meV, which is four spacings of the lower half of the modes. The modes have Bose–Einstein statistics, and the structure is frozen at every temperature. Anharmonicity, the long free paths of sound waves, any electrons' heat and a film's interfaces are left out.", "known_error": "It usually reads low, and it failed its check on films. For about 55 bulk oxide glasses at room temperature, it gave a median 0.8 of the measured value, and 0.65 to 1.1 for eight in ten. About a quarter of those were measured as diffusivities, which we multiplied by our own heat capacities. For 19 oxide and nitride films the median was 0.8 too, but that range was 0.5 to 1.6, and it predicted the changes between one laboratory's films no better than assuming none. In–Zn and In–Ga–Zn oxides read 0.45 to 0.75, and no oxide of Hf or Zr could be checked. Other temperatures are nearly unchecked, and the cold values can be much lower still, as Si₃N₄'s was at 100 K.", "numerical_tests": "In tests on three to fourteen oxide cells each, other k-points, a higher cutoff or HSE06 moved the value at 300 K by under 2%. Twice the atoms moved Al₂O₃'s by 2%, and SiO₂'s by −1 ± 8%. VASP's force constants, with our own sum, agreed within 3% in two cells.", "cautions": ["Some of these results are doubtful; see the notes after them."], "at_300_k_w_per_m_k": 0.99, "its_standard_error_over_the_cells": 0.02, "by_cell_at_300_k_w_per_m_k": {"1": 1.0, "2": 1.0, "3": 0.918, "4": 0.954, "5": 0.968, "6": 1.1}, "thermal_diffusivity_at_300_k_mm2_per_s": 0.491, "by_temperature_w_per_m_k": {"100 K": 0.419, "150 K": 0.629, "200 K": 0.785, "250 K": 0.901, "300 K": 0.99, "400 K": 1.11, "500 K": 1.18, "600 K": 1.23}, "notes_on_the_results": {"cautions": ["In cell 3, some interpolated modes away from Γ are imaginary, and are left out.", "In cells 3 and 6, halving or doubling the Gaussian changes the value at 100 K by 12%."]}}, "minimum_thermal_conductivity": {"method": "Cahill and Pohl's formula, for comparison, with the speeds of sound from Voigt's averages of VASP's r²SCAN+rVV10 elastic constants. For those a learned potential proposed how the ions follow a strain.", "known_error": "For about 75 oxides and nitrides, the value at 300 K was a median 1.0 times the measured one, and 0.7 to 1.6 for eight in ten. Such cells' Young's moduli average about a fifth under the measured ones, so the speeds are probably a tenth low.", "longitudinal_and_transverse_speeds_km_per_s": [7.65, 4.38], "at_300_k_w_per_m_k": 1.3, "at_high_temperature_w_per_m_k": 1.7}, "thermodynamics": {"method": "Our harmonic sums over the same r²SCAN+rVV10 modes of our DFT code, at constant volume.", "known_error": "They weren't checked against measurements. They leave out anharmonicity, expansion, the glass transition and the configurational entropy.", "heat_capacity_j_per_g_k": {"100 K": 0.193, "150 K": 0.326, "200 K": 0.443, "250 K": 0.543, "300 K": 0.626, "400 K": 0.748, "500 K": 0.829, "600 K": 0.883}, "vibrational_entropy_at_300_k_j_per_k_and_mole_of_atoms": 12.8, "zero_point_energy_mev_per_atom": 101.0}, "vibrations": {"method": "Our sums over the same harmonic r²SCAN+rVV10 modes and Allen–Feldman diffusivities of our DFT code, with the cells pooled. A participation ratio is 1 where all atoms share a mode's energy equally.", "known_error": "They weren't checked against measurements. In four cells of various glasses, VASP's wavenumbers agreed within about 5 cm⁻¹ (root mean square). So small a cell describes the lowest band poorly, and overstates a localised mode's participation ratio.", "columns": ["per cent of the modes", "their mean diffusivity in mm²/s", "per cent of the conductivity at 300 K", "their mean participation ratio at Γ", "per cent of the infrared intensity at Γ, by the Born charges of every cell"], "by_wavenumber_per_cm": {"0 to 100": [3.1, 1.072, 11.4, 0.2, 0.2], "100 to 200": [10.9, 0.675, 23.8, 0.35, 1.1], "200 to 300": [13.0, 0.568, 22.2, 0.45, 2.4], "300 to 400": [13.2, 0.488, 17.5, 0.47, 4.8], "400 to 500": [11.3, 0.39, 10.4, 0.44, 7.7], "500 to 600": [8.6, 0.327, 5.6, 0.38, 8.3], "600 to 700": [7.7, 0.282, 3.5, 0.32, 7.8], "700 to 800": [7.4, 0.221, 2.1, 0.26, 12.9], "800 to 900": [6.7, 0.183, 1.2, 0.18, 16.0], "900 to 1000": [7.3, 0.194, 1.1, 0.17, 20.6], "1000 to 1100": [6.2, 0.253, 0.9, 0.17, 10.8], "1100 to 1200": [3.9, 0.214, 0.4, 0.11, 6.3], "1200 to 1300": [0.4, 0.066, 0.0, 0.04, 0.6], "1300 to 1400": [0.2, 0.029, 0.0, 0.02, 0.4]}}, "dielectric_response": {"method": "Perturbation theory in r²SCAN+rVV10 by our DFT code, on a shifted 2×2×2 mesh, with the ions' part from the harmonic modes at Γ. One soft mode can dominate that part in a cell, so these are medians over every cell.", "known_error": "These weren't themselves checked against measurements. In 356 oxide cells both constants were a median 2% above those of a method in VASP, whose static constant erred by about 25% against measured oxides. That one was 1.6 to 1.8 times too high for five of nine films with much La or Zr, and only 0.4 to 0.6 of the four highest measured constants, those of Nb₂O₅, SrTa₂O₆, LaLuO₃ and a bismuth borate.", "electronic_dielectric_constant": 3.49, "static_dielectric_constant": 8.31, "mean_born_charges_e": {"Al": 2.8, "N": -2.35, "O": -1.98, "Si": 3.31, "Zr": 4.44}}, "run_times": ["r²SCAN+rVV10 relaxation, perturbation theory with a field and Allen–Feldman sums in our DFT code, 6 runs (99 atoms): 356 to 449 s each on 16 vCPUs (AMD EPYC)."]}